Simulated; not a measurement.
{"material": "amorphous SiO₂/largely crystalline HfO₂ with an oxide layer of 75% W and 25% Y", "family": "dipole layers between amorphous silica and largely crystalline hafnia", "design": {"dopant": "Y", "codopant": "W", "share": 75}, "added_cations_1e14_per_cm2": {"W": 5.44, "Y": 1.81}, "method": "Learned potentials made this structure. NEP89 quenched the two films, and PET-MAD relaxed them, and then, with every mass set to 25 u, melted the middle of the stack at 5000 K, held it at 3200 K for 4.5 ps, cooled it to 1400 K in 9 ps and then to 100 K, and relaxed it. r²SCAN at 500 eV (PAW, Γ point, dipole correction) then relaxed it for up to 12 steps, towards 0.12 eV/Å. Atoms tagged 0 stayed where the potentials put them, and those tagged 2 moved as one body. The undoped stacks' and crystalline oxides' values were calculated beforehand in the DFT code, with the same PAW files. A threshold shift is the vacuum step of a blank, which is the same stack with a layer of HfO₂, less this stack's.", "check_against_measurements": "This method missed its check: for six elements, differences between mean shifts were 0.32 V off, where 0.25 was allowed and predicting no change gives 0.44. That supports a large change's direction, and not its size. The other quantities are unchecked. No measured shift was compared for W. Measured with Y alone, in other stacks: −0.14 V for 0.1 nm of its oxide, and −0.22 V for 0.7 nm (Zheng et al., IEEE Transactions on Electron Devices, 2022).", "limits": "There is no silicon channel, gate metal or fixed charge, and the layer was put at the interface by hand. The potentials have no explicit long-range electrostatics. PET-MAD's energies favour large dipoles more than r²SCAN's do, so it probably exaggerates differences between layers. The slab's free faces can set its gap. The melt's height is fixed by an assumed volume for each oxide, which the added thickness mostly repeats.", "note": "This is one small glass. Its step scatters from glass to glass by 0.6 to 1.2 V, depending on the layer, so only the mean of many is a prediction. A state's shares are as the DFT code divides it among the atoms, and another division would give other shares.", "zero_of_the_shifts": "The blank only adds HfO₂ to HfO₂, which should shift nothing, yet its vacuum step lies 0.26 ± 0.05 V from that of the stack with no layer, for an unknown cause. So the zero of these shifts is unsure by about that much, and those from the blank were mostly more negative than the measured ones. This layer's mean shift is negative from the blank and positive from the stack with no layer, so the calculation doesn't show which way it moves a threshold.", "threshold_shift_of_all_cells_V": {"mean": -0.235, "standard_error": 0.076, "cells": 127, "mean_from_the_stack_with_no_layer": 0.027}, "r2SCAN": {"vacuum_step_hafnia_less_silica_eV": -1.22, "slab_gap_eV": 3.342, "highest_filled_state_shares": {"O": 0.95, "Si": 0.0, "Hf": 0.05, "Y": 0.0, "W": 0.0}, "lowest_empty_state_shares": {"O": 0.4, "Si": 0.0, "Hf": 0.05, "Y": 0.02, "W": 0.53}, "threshold_shift_V": -0.641, "largest_force_left_eV_per_angstrom": 0.156, "dopants": {"W": {"effective_coordination_number": 4.3, "oxygen_bond_angstrom": 1.819, "share_of_its_oxygens_on_Si": 0.07, "share_of_its_oxygens_on_Hf": 0.59}, "Y": {"effective_coordination_number": 4.96, "oxygen_bond_angstrom": 2.24, "share_of_its_oxygens_on_Si": 0.0, "share_of_its_oxygens_on_Hf": 0.4}}, "Si_O_Si_bridges": 46, "oxygens_on_one_Si": 4, "O_O_bonds": 0}, "structure_from_the_learned_potentials": {"cell_angstrom": [10.5, 10.5, 30.0], "elements": "O O O O Si O Si O O O O O Si O O Si Si Si O Si Si O O O Si O Si O O Si O O O Si O O O O O Si Si O O Si O O O O O Si Si O O O O O O Si Si O Si O O O Si Si O O Si O O Si O Hf Hf O O O O O O O O O O O O Hf O O Hf Hf O O O Hf Hf O O Hf O Hf Hf O Hf Hf Hf Hf O O Hf O Hf O O O O O O O O O O Hf O O O O Hf Hf Hf Hf O O O O Hf O Hf O O Hf O O O O O Y O O O O O W W W O O O O O W O Y O O O O O O O W W", "tags": "01001111001000010100011011110001001000001110110010001011111100011010110121211222221112211222122211121112112111222212111121112122211212222221211111111111111111111111111111111", "positions_angstrom": [[7.958, 3.794, 7.439], [6.261, 8.574, 9.747], [5.118, 6.359, 5.139], [9.864, 5.05, 5.888], [3.004, 9.523, 9.451], [0.89, 2.683, 9.629], [3.24, 4.046, 10.955], [5.835, 10.079, 11.685], [9.252, 0.925, 7.59], [0.346, 1.408, 5.457], [4.78, 4.077, 11.382], [6.62, 9.999, 7.452], [1.799, 3.466, 8.401], [5.679, 4.941, 7.227], [5.818, 0.955, 5.28], [9.998, 7.568, 12.01], [1.825, 1.175, 6.134], [5.338, 8.632, 11.087], [1.164, 7.209, 6.345], [4.845, 2.131, 5.83], [5.746, 4.946, 5.595], [6.457, 3.611, 9.484], [6.532, 2.108, 11.588], [1.703, 10.051, 6.14], [0.871, 1.183, 10.303], [1.437, 2.48, 14.901], [7.327, 6.47, 11.387], [7.168, 4.873, 11.676], [5.318, 7.782, 7.468], [0.31, 5.913, 6.919], [3.46, 8.271, 5.794], [2.658, 2.8, 11.874], [8.858, 8.914, 8.619], [5.643, 9.071, 8.402], [3.724, 8.628, 10.678], [2.117, 8.838, 8.219], [7.311, 4.863, 5.13], [4.976, 3.59, 5.078], [1.847, 2.175, 7.423], [2.095, 8.552, 6.62], [9.183, 7.426, 9.186], [10.379, 9.017, 12.689], [7.571, 0.551, 9.713], [9.296, 1.217, 5.96], [8.457, 7.172, 12.319], [3.093, 3.859, 9.323], [4.357, 10.012, 8.719], [9.771, 6.56, 7.945], [7.92, 6.619, 9.85], [6.4, 3.652, 7.911], [5.002, 7.804, 5.868], [8.697, 2.614, 5.384], [10.25, 7.64, 10.401], [8.28, 0.032, 5.411], [8.367, 0.086, 12.1], [1.045, 8.802, 16.825], [2.573, 5.466, 11.368], [8.876, 0.018, 8.876], [7.069, 0.6, 11.269], [0.4, 6.372, 12.583], [6.719, 10.214, 5.815], [3.318, 1.574, 5.557], [5.481, 2.404, 7.34], [10.185, 0.238, 9.772], [9.905, 0.081, 12.628], [8.514, 4.124, 5.942], [2.229, 0.307, 10.039], [6.064, 8.851, 5.191], [6.291, 3.635, 11.075], [5.906, 7.25, 11.752], [1.253, 4.799, 7.652], [1.972, 6.008, 12.784], [6.336, 2.529, 23.098], [9.234, 9.632, 20.731], [7.801, 2.526, 24.491], [7.317, 6.119, 20.242], [10.229, 4.242, 21.318], [1.083, 6.029, 23.101], [1.083, 9.534, 23.098], [1.086, 2.532, 23.108], [9.059, 9.542, 22.9], [3.847, 7.783, 24.857], [10.381, 2.37, 18.857], [10.009, 4.62, 17.09], [2.09, 4.736, 13.801], [6.653, 4.275, 24.92], [3.81, 9.543, 22.901], [9.296, 2.496, 20.746], [6.893, 8.006, 15.235], [3.845, 4.281, 24.868], [5.223, 7.777, 23.391], [7.806, 6.026, 24.49], [0.972, 6.446, 15.614], [1.408, 7.782, 24.91], [9.061, 2.53, 22.908], [5.217, 0.779, 23.39], [6.484, 4.163, 19.638], [4.936, 7.706, 21.094], [9.418, 2.005, 16.449], [10.467, 0.782, 23.393], [3.645, 9.257, 15.891], [6.273, 7.728, 19.519], [3.519, 9.624, 20.738], [6.658, 7.777, 24.916], [3.551, 6.024, 20.653], [2.183, 7.91, 15.284], [7.806, 9.531, 24.487], [3.725, 2.564, 20.787], [10.215, 0.802, 21.337], [7.29, 3.134, 17.727], [2.555, 6.029, 24.487], [6.333, 9.528, 23.101], [2.554, 2.53, 24.495], [9.093, 4.281, 24.864], [9.936, 7.797, 21.292], [1.401, 0.779, 24.919], [5.165, 2.479, 19.243], [8.635, 4.202, 19.434], [2.658, 0.887, 20.603], [7.275, 2.572, 20.709], [9.092, 0.779, 24.865], [8.461, 0.751, 19.421], [5.166, 4.318, 21.242], [9.342, 5.943, 20.628], [6.65, 0.779, 24.916], [8.654, 9.783, 16.455], [3.843, 0.782, 24.864], [1.405, 4.283, 24.922], [10.47, 7.782, 23.388], [6.467, 0.849, 19.8], [1.223, 7.871, 18.771], [10.469, 4.279, 23.396], [7.278, 9.248, 20.379], [9.06, 6.032, 22.904], [9.097, 7.783, 24.857], [3.813, 6.027, 22.904], [2.554, 9.534, 24.485], [3.81, 2.534, 22.909], [5.218, 4.276, 23.395], [8.847, 2.722, 12.534], [6.334, 6.025, 23.105], [0.938, 4.516, 15.453], [2.848, 9.391, 18.594], [5.043, 9.895, 19.349], [9.64, 4.028, 14.659], [2.76, 0.474, 13.573], [5.004, 5.707, 19.041], [10.335, 0.116, 17.406], [10.447, 6.45, 19.102], [5.393, 8.213, 17.637], [7.22, 2.312, 14.751], [2.468, 4.307, 16.935], [2.691, 4.234, 20.521], [3.777, 5.451, 17.326], [8.915, 2.43, 14.208], [7.161, 8.81, 16.709], [6.139, 0.032, 17.054], [3.667, 6.645, 16.032], [5.152, 4.401, 16.854], [5.166, 0.806, 21.349], [9.798, 0.734, 14.141], [9.186, 3.246, 17.772], [4.246, 2.576, 14.512], [5.624, 2.309, 16.301], [2.592, 7.364, 13.423], [0.503, 1.07, 11.907], [7.794, 7.714, 18.014], [2.755, 6.398, 18.635], [2.359, 7.869, 20.637], [3.869, 1.124, 17.184], [0.025, 9.436, 19.211], [2.734, 2.179, 13.675], [4.207, 9.9, 17.459]]}, "structure_after_r2SCAN": {"cell_angstrom": [10.5, 10.5, 30.0], "elements": "O O O O Si O Si O O O O O Si O O Si Si Si O Si Si O O O Si O Si O O Si O O O Si O O O O O Si Si O O Si O O O O O Si Si O O O O O O Si Si O Si O O O Si Si O O Si O O Si O Hf Hf O O O O O O O O O O O O Hf O O Hf Hf O O O Hf Hf O O Hf O Hf Hf O Hf Hf Hf Hf O O Hf O Hf O O O O O O O O O O Hf O O O O Hf Hf Hf Hf O O O O Hf O Hf O O Hf O O O O O Y O O O O O W W W O O O O O W O Y O O O O O O O W W", "tags": "01001111001000010100011011110001001000001110110010001011111100011010110121211222221112211222122211121112112111222212111121112122211212222221211111111111111111111111111111111", "positions_angstrom": [[7.958, 3.794, 7.439], [6.274, 8.594, 9.747], [5.118, 6.359, 5.139], [9.864, 5.05, 5.888], [3.013, 9.523, 9.452], [0.899, 2.691, 9.618], [3.266, 4.18, 10.917], [5.885, 10.115, 11.694], [9.252, 0.925, 7.59], [0.346, 1.408, 5.457], [4.807, 4.166, 11.331], [6.62, 9.999, 7.452], [1.799, 3.466, 8.401], [5.679, 4.941, 7.227], [5.818, 0.955, 5.28], [10.057, 7.666, 12.038], [1.825, 1.175, 6.134], [5.378, 8.672, 11.101], [1.164, 7.209, 6.345], [4.845, 2.131, 5.83], [5.746, 4.946, 5.595], [6.486, 3.624, 9.483], [6.552, 2.172, 11.61], [1.703, 10.051, 6.14], [0.889, 1.19, 10.28], [1.819, 2.749, 15.116], [7.383, 6.512, 11.42], [7.192, 4.918, 11.696], [5.318, 7.782, 7.468], [0.31, 5.913, 6.919], [3.46, 8.271, 5.794], [2.645, 3.016, 11.906], [8.858, 8.914, 8.619], [5.643, 9.071, 8.402], [3.76, 8.658, 10.687], [2.117, 8.838, 8.219], [7.311, 4.863, 5.13], [4.976, 3.59, 5.078], [1.847, 2.175, 7.423], [2.095, 8.552, 6.62], [9.213, 7.442, 9.198], [10.364, 9.14, 12.706], [7.61, 0.563, 9.75], [9.296, 1.217, 5.96], [8.541, 7.178, 12.352], [3.089, 3.897, 9.31], [4.357, 10.012, 8.719], [9.771, 6.56, 7.945], [7.957, 6.651, 9.882], [6.4, 3.652, 7.911], [5.002, 7.804, 5.868], [8.697, 2.614, 5.384], [10.276, 7.686, 10.418], [8.28, 0.032, 5.411], [8.39, 0.247, 12.184], [1.388, 9.215, 16.537], [2.645, 5.636, 11.279], [8.89, 0.019, 8.882], [7.098, 0.665, 11.3], [0.57, 6.579, 12.639], [6.719, 10.214, 5.815], [3.318, 1.574, 5.557], [5.481, 2.404, 7.34], [10.213, 0.231, 9.758], [9.939, 0.219, 12.658], [8.514, 4.124, 5.942], [2.252, 0.324, 10.017], [6.064, 8.851, 5.191], [6.317, 3.692, 11.071], [5.973, 7.311, 11.788], [1.253, 4.799, 7.652], [2.153, 6.219, 12.722], [6.586, 3.232, 22.892], [9.549, 10.349, 20.463], [8.051, 3.229, 24.284], [7.559, 6.776, 20.076], [10.438, 4.938, 21.103], [1.333, 6.732, 22.895], [1.334, 10.236, 22.891], [1.336, 3.235, 22.901], [9.309, 10.245, 22.694], [4.098, 8.486, 24.65], [10.677, 3.071, 18.715], [10.142, 5.11, 16.789], [2.363, 4.969, 13.764], [6.904, 4.977, 24.714], [4.061, 10.246, 22.695], [9.472, 3.176, 20.59], [7.268, 8.888, 15.053], [4.096, 4.984, 24.661], [5.474, 8.48, 23.185], [8.056, 6.729, 24.283], [1.517, 6.75, 15.62], [1.659, 8.484, 24.703], [9.312, 3.233, 22.702], [5.468, 1.482, 23.184], [6.674, 4.85, 19.356], [5.202, 8.43, 20.959], [9.758, 2.513, 16.294], [10.718, 1.485, 23.186], [3.935, 9.732, 15.77], [6.533, 8.381, 19.37], [3.768, 10.324, 20.569], [6.909, 8.48, 24.71], [3.792, 6.716, 20.527], [2.613, 8.255, 15.126], [8.056, 10.233, 24.28], [3.953, 3.26, 20.594], [10.502, 1.51, 21.144], [7.556, 3.359, 17.7], [2.806, 6.732, 24.28], [6.583, 10.231, 22.895], [2.804, 3.233, 24.289], [9.343, 4.984, 24.658], [10.236, 8.485, 21.041], [1.652, 1.482, 24.713], [5.313, 3.152, 19.026], [8.827, 4.874, 19.145], [2.904, 1.575, 20.443], [7.442, 3.318, 20.502], [9.343, 1.481, 24.659], [8.71, 1.512, 19.407], [5.39, 5.002, 21.029], [9.574, 6.621, 20.404], [6.9, 1.482, 24.709], [9.013, 10.431, 16.563], [4.094, 1.485, 24.657], [1.655, 4.986, 24.715], [10.721, 8.485, 23.182], [6.701, 1.589, 19.514], [1.449, 8.486, 18.574], [10.72, 4.981, 23.189], [7.605, 9.9, 20.078], [9.31, 6.735, 22.698], [9.348, 8.486, 24.651], [4.063, 6.73, 22.698], [2.805, 10.236, 24.279], [4.061, 3.237, 22.703], [5.468, 4.978, 23.189], [8.995, 2.894, 12.428], [6.585, 6.728, 22.898], [1.29, 4.838, 15.486], [3.025, 10.122, 18.374], [5.25, 10.555, 19.186], [10.159, 4.274, 14.36], [3.011, 0.821, 13.611], [5.221, 6.521, 18.969], [10.947, 0.67, 16.921], [10.702, 7.052, 18.868], [5.686, 8.894, 17.479], [7.532, 2.916, 14.767], [3.015, 4.728, 16.824], [2.928, 4.949, 20.308], [4.149, 6.05, 17.241], [9.191, 2.776, 14.116], [7.487, 9.506, 16.623], [6.438, 0.712, 17.027], [4.214, 7.076, 15.808], [5.712, 5.065, 17.138], [5.433, 1.51, 21.124], [9.955, 0.99, 14.131], [9.419, 3.74, 17.624], [4.563, 3.002, 14.346], [5.867, 2.951, 16.24], [2.84, 7.586, 13.271], [0.553, 1.12, 11.876], [8.009, 8.22, 17.79], [3.001, 7.042, 18.318], [2.634, 8.523, 20.391], [4.122, 1.696, 16.897], [0.285, 10.13, 18.865], [2.98, 2.528, 13.718], [4.464, 10.493, 17.303]]}, "run_times": ["melt and quench of 2 cells with the learned potential PET-MAD, 64 runs (173 atoms): 2,105 to 6,368 s each on 4 vCPUs (AMD EPYC, Intel Xeon).", "r²SCAN relaxation, 128 runs (173 atoms): 142 to 796 s each on 16 vCPUs (AMD EPYC, Intel Xeon).", "HSE06 single point, 4 runs (173 atoms): 520 to 941 s each on 16 vCPUs (AMD EPYC, Intel Xeon)."]}